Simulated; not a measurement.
{"formula": "C18H12N6NiS4", "space_group": "P-1", "property": "band gap under pressure", "method": {"name": "r²SCAN+rVV10, from cells of slightly less and more volume with the shape and atoms relaxed, at 0 K", "program": "dft", "known_error": "In our tests of r²SCAN on nine mostly stiff crystals without moments, the gap's dE/d ln V was on average 1.0 eV from the measured one and its dE/dP 7 meV per GPa, though a soft crystal's error per GPa can be many times that."}, "notes": ["Its molecules, chains or layers are only weakly bound to one another, so the modulus, and any slope per GPa, is rough."], "caution": "Some of these results are doubtful; see the notes after them.", "values": {"gap_slope_with_pressure_meV_per_GPa": 45.7, "gap_slope_with_log_volume_eV": -0.69, "least_direct_gap_slope_with_log_volume_eV": -0.83, "hydrostatic_bulk_modulus_GPa": 15.2}, "structure": {"cell": {"a": 7.321, "b": 8.87, "c": 9.236, "alpha": 115.4, "beta": 94.58, "gamma": 108.25}, "sites": [["Ni", "1a", 0, 0, 0], ["C", "2i", 0.1475, 0.4809, 0.2717], ["C", "2i", 0.1877, 0.7797, 0.4571], ["C", "2i", 0.2178, 0.4582, 0.4008], ["C", "2i", 0.2594, 0.763, 0.5897], ["C", "2i", 0.2611, 0.191, 0.8368], ["C", "2i", 0.2746, 0.6007, 0.561], ["C", "2i", 0.3173, 0.2546, 0.725], ["C", "2i", 0.3978, 0.2066, 0.9592], ["C", "2i", 0.398, 0.6958, 0.0113], ["N", "2i", 0.1343, 0.6391, 0.3037], ["N", "2i", 0.2304, 0.6106, 0.985], ["N", "2i", 0.3568, 0.299, 0.6262], ["H", "2i", 0.0824, 0.6525, 0.2055], ["H", "2i", 0.0993, 0.3777, 0.1429], ["H", "2i", 0.1702, 0.8999, 0.4663], ["H", "2i", 0.2289, 0.3312, 0.376], ["H", "2i", 0.3022, 0.875, 0.7138], ["H", "2i", 0.3314, 0.5841, 0.6627], ["S", "2i", 0.0098, 0.0779, 0.8088], ["S", "2i", 0.3191, 0.1047, 0.0785]], "relaxed_in": "r²SCAN+rVV10", "starting_structure": "a measured one from the Crystallography Open Database"}, "ground_state": {"method": "r²SCAN+rVV10", "program": "dft", "energy_above_hull_meV_per_atom": 286, "band_gap_eV": 1.19, "magnetic_order": "none"}, "notes_on_the_results": {"notes": ["With 2% less and more volume (steps of 0.02 in ln V), and the shape and atoms relaxed, the pressure changes by +0.33 and −0.28 GPa, which is a bulk modulus of 15.2 GPa. Each 1% of volume changes a by 0.45%, b by 0.33% and c by 0.30%, and the angles too.", "The r²SCAN+rVV10 gap changes by +10 meV when squeezed and by −18 meV when stretched, so dE/d ln V is −0.69 eV and dE/dP is 45.7 meV per GPa. The two sides differ, so that slope is rough.", "The least direct gap changes by +13 meV when squeezed and by −20 meV when stretched, so its dE/d ln V is −0.83 eV and its dE/dP is 54.9 meV per GPa.", "A slope of under 1 eV in the volume is within the method's error, so even its sign is unsure.", "The remaining notes are on the crystal's structure and ground state.", "In our tests on crystals of molecules, so narrow a gap in r²SCAN+rVV10 was typically 40 to 50% narrower than HSE06's."]}, "run_times": {"this_property": ["r²SCAN+rVV10 relaxation in a fixed cell, 11 runs (41 atoms, 80 k-points): from 15 s (3 steps) to 3.2 min (9 steps) on 16 vCPUs, summing to 13 min.", "r²SCAN+rVV10 single point with band energies, 3 runs (41 atoms): from 17 s (24 k-points, bands at 65 k-points) to 31 s (24 k-points, bands at 80 k-points) on 16 vCPUs (Intel Xeon), summing to 69 s.", "Together these used 3.7 vCPU-hours."]}}